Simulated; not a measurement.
{"formula": "Ba3Y3ScTe8", "space_group": "R-3m", "property": "electric field gradients and quadrupole couplings", "method": {"name": "r²SCAN+rVV10", "program": "dft", "known_error": "In our tests on 74 crystals, 83 quadrupole couplings of various elements lay typically 10% from the measured ones, and within 25% four times in five, though small ones can be far off."}, "notes": ["The gradients are for atoms at rest. Vzz is the tensor's principal value of largest size. A coupling is the size of eQVzz/h, for the isotope's tabulated quadrupole moment Q (Stone, IAEA, INDC(NDS)-0833, 2021). A site's number counts its element's sites in the structure's order.", "Spin–orbit coupling is left out, which can move the gradients at and beside Te. In our tests it moved some heavy elements' by next to nothing, and Bi's in Bi₂Se₃ by over half."], "caution": "Some of these results are doubtful; see the notes after them.", "structure": {"cell": {"a": 8.88, "c": 23.805}, "sites": [["Ba", "9d", 0.5, 0, 0.5], ["Y", "9e", 0.5, 0, 0], ["Sc", "3a", 0, 0, 0], ["Te", "6c", 0, 0, 0.2608], ["Te", "18h", 0.1639, 0.8361, 0.0705]], "relaxed_in": "r²SCAN+rVV10", "starting_structure": "a calculated one from the Alexandria database"}, "values": {"sites": {"Ba": {"Vzz_1e21_V_per_m2": -4.54, "asymmetry": 0.21, "isotope": "137Ba", "quadrupole_coupling_size_MHz": 25.9, "highest_NQR_line_MHz": 13.1}, "Y": {"Vzz_1e21_V_per_m2": 0.84, "asymmetry": 0.18}, "Sc": {"Vzz_1e21_V_per_m2": -0.16, "asymmetry": 0.0, "Vzz_axis": "along c", "isotope": "45Sc", "quadrupole_coupling_size_MHz": 0.86, "highest_NQR_line_MHz": 0.184}, "Te1": {"Vzz_1e21_V_per_m2": 1.09, "asymmetry": 0.0}, "Te2": {"Vzz_1e21_V_per_m2": 3.42, "asymmetry": 0.01}}}, "ground_state": {"method": "r²SCAN+rVV10", "program": "dft", "energy_above_hull_meV_per_atom": 50, "magnetic_order": "none"}, "notes_on_the_results": {"notes": ["At Sc, a coarser mesh of k-points changes the gradient by 11%.", "At Ba, Y, Te1 and Te2, a coarser mesh of k-points may change the gradient by up to a quarter, or by 0.04 × 10²¹ V/m² where it is small.", "The remaining notes are on the crystal's structure and ground state.", "The ground state's Fermi level lies about 0.8 eV above a gap of about 1.1 eV, with 2 electrons between them for every 15 atoms."]}, "run_times": {"this_property": ["r²SCAN+rVV10 single point with electric field gradients, 2 runs (15 atoms): 20 s (6×6×6 k-mesh) and 24 s (7×7×7 k-mesh) on 16 vCPUs (AMD EPYC)."]}}